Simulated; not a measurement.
{"formula": "Na4CdU3N8", "space_group": "R-3m", "property": "point defect", "of": {"defect": "In on Cd's site"}, "method": {"name": "r²SCAN supercell at one k-point, searched from several starting structures in PBEsol, corrected for its size, and set against HSE06's band edges", "program": "VASP 6.6.1, with our DFT code for the band edges and the permittivity, and pydefect 0.10.1 for the correction"}, "notes": ["Charges from +1 to −1 were calculated, in a supercell of 64 atoms whose images lie 9.7 Å apart. There, at one mean-value k-point, away from Γ, VASP relaxed nine defect structures with PBEsol, and then, with r²SCAN, the best at each charge that the defect held. A relaxation stops, often at its first step in the second functional, once it is predicted to gain under 4 meV more in the first or 8 meV in the second, and that gain is counted. One that runs out of steps may have up to 50 meV left. The size correction (after Kumagai and Oba) uses a static permittivity of 9 to 30 by axis.", "Only the nearest neighbours are listed, so longer bonds may be left out.", "The remaining notes are on the crystal's structure and ground state.", "One of its competing phases is an azide, and r²SCAN makes azides too stable beside N₂. So an azide can seem stable though the real one would release energy by giving off N₂.", "In our tests against measurement, r²SCAN bound U₂N₃ too strongly, by 0.12 to 0.15 eV per atom, though it had UN's formation energy right.", "With spin–orbit coupling a gap in r²SCAN is usually too narrow, so it needn't be nearer the real one than the gap without."], "caution": "Some of these results are doubtful; see the notes after them.", "values": {"host_band_gap_eV": 2.27, "stable_charges": [1, 0], "further_charges_may_be_stable": true, "transition_levels": [{"charges": "+1/0", "above_valence_band_eV": 1.92, "below_conduction_band_eV": 0.36, "kind": "electron localised at the defect"}], "formation_energy_with_fermi_level_at_valence_band_top_eV": {"+1": -1.47, "0": 0.44}, "formation_energy_with_fermi_level_in_mid_gap_eV": -0.34, "growth_for_these_energies": {"chemical_potentials_from_elements_at_0_K_eV": {"In": -0.22, "Cd": -0.06}, "in_equilibrium_with": ["the phases into which the crystal would decompose, in its place", "solid NaCd₂ (structure by analogy)", "solid Na₂Cd₁₁ from the Materials Project", "solid NaN₃ from the Materials Project", "solid Na₇In₈ from our own calculations"]}, "unpaired_electrons": {"+1": 0, "0": 1}, "capture_of_a_carrier": {"charge_before": 0, "captures": "hole", "zero_phonon_line_eV": 1.92, "relaxation_energy_eV": 0.39, "mean_phonon_energy_meV": 74, "huang_rhys_factor": 5.2, "classical_barrier_to_nonradiative_capture_eV": 1.52, "emission_peak_if_radiative_eV": 1.53, "emission_width_at_300_K_eV": 0.42}}, "structure": {"cell": {"a": 6.901, "c": 16.82}, "sites": [["Na", "3a", 0, 0, 0], ["Na", "9e", 0.5, 0, 0], ["Cd", "3b", 0, 0, 0.5], ["U", "9d", 0.5, 0, 0.5], ["N", "6c", 0, 0, 0.23], ["N", "18h", 0.1482, 0.8518, 0.1037]], "relaxed_in": "r²SCAN", "starting_structure": "a calculated one from the Alexandria database"}, "ground_state": {"method": "r²SCAN", "program": "our DFT code", "energy_above_hull_meV_per_atom": 27, "magnetic_order": "none"}, "notes_on_the_results": {"notes": ["Aligned by the mean electrostatic potential, HSE06's valence-band top lies 0.42 eV below r²SCAN's, and its conduction-band bottom 0.75 eV above r²SCAN's, whose gap is 1.10 eV with the supercell's settings. These values leave out spin–orbit coupling, which narrows the ground state's gap by 0.21 eV. Unless it is said below, a deep level stays put while those edges move, so its depth changes by that edge's shift.", "At the level (+1/0) the electron is localised on a single U (one with 6 N neighbours). Its energy is taken from the orbital that it fills, in the distorted cell with that orbital empty, since r²SCAN would spread it out, and moves with the conduction-band bottom from r²SCAN to HSE06. It isn't known whether the defect can turn negative, since no starting structure put a second electron into the first one's distortion.", "At a charge of +1, it has 6 N at 2.37 Å, where Cd had 6 N at 2.45 Å. At a charge of 0 the defect has the localised electron. 85% of its orbital is on one U. The U's 6 bonds to N, of 2.15 to 2.25 Å, lengthen by between 0.02 and 0.07 Å.", "By these energies the crystal can't form from N₂ at 1000 K and 1 bar (−1.03 eV for N), so, of the growths that its competing phases allow, the one that needs the least of that gas is taken, whether or not it is the best. These energies put the crystal 27 meV per atom above its competing phases of other formulas, which is within the functional's error, so it is taken as level with them, which narrows the chemical potentials' range or fixes them.", "At a charge of 0 the defect can capture a hole from the valence-band top, which frees 1.92 eV. The atoms then move, by 0.8 amu^½ Å in mass-weighted distance, and give 0.39 eV to phonons, so the emission peaks at 1.53 eV. Of that relaxation, 0.18 eV is the correction for the cell's size, mostly for the ions' polarisation beyond it. The motion and its forces are only those within the cell. By the forces that set off that motion, the phonons' mean energy is 74 meV, and so the Huang–Rhys factor is 5.2. That makes the band 0.40 eV wide at half its height in the cold, and 0.42 eV at 300 K. The two states' parabolas cross 1.5 eV up, which is the classical barrier to capture without light. Any error in HSE06's gap passes into these energies. Stiff modes rule the phonons' mean energy, so the Huang–Rhys factor is a lower bound. In our tests in GaN, this method's emission peaks were 0.15 to 0.9 eV too low.", "Much of the conduction-band bottom lies on U, whose 5f levels r²SCAN misplaces, so the defect's levels are less sure than usual. At a charge of −1 the extra electrons spread widely from each of the search's usual starting structures that settled in PBEsol, whose conduction band lies too low. A DX centre isn't ruled out.", "By this method an electron also traps itself in the perfect crystal, by 0.17 eV, so no more than the rest of its depth binds it to the defect.", "With the Fermi level less than 1.47 eV above the valence-band top its energy is below zero, so it would form until it had pushed the Fermi level back.", "The remaining notes are on the crystal's structure and ground state.", "At its size, the gap in r²SCAN is typically 20 to 40% too narrow, by our tests, and can be under half the real one."], "on_the_method": {"known_error": "Twenty donors' levels were 0.15 eV from measured ones on average, but the seven deeper than 0.1 eV were 0.4 off and the worst 1.4; formation energies were 0.5 eV off for Schottky and Frenkel pairs, nearly all in halides, and a like calculation of neutral oxygen vacancies was 0.8 eV off."}}, "run_times": {"this_property": ["Our DFT code, r²SCAN single point (16 atoms, 50 k-points): 9 s on 4 vCPUs (Intel Xeon).", "Our DFT code, HSE06 single point (16 atoms, 4×4×4 k-mesh): 36 s on 16 vCPUs (Intel Xeon).", "Our DFT code, r²SCAN single point with band energies (16 atoms, 108 k-points, bands at 4 k-points): 18 s on 4 vCPUs (Intel Xeon).", "Our DFT code, r²SCAN DFPT Γ-point phonons, permittivity and Born charges with their ground state (16 atoms, 98 k-points, 256-point k-mesh for the field's response in a reduced basis): 19 min on 16 vCPUs (Intel Xeon).", "pydefect, finite-size charge corrections, 11 runs: 2 to 3 s each on 4 vCPUs (Intel Xeon), summing to 25 s.", "Its runs, timed or not, include those on the perfect crystal, and any on an element, but not those behind its hull of competing phases."]}}